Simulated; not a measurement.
{"formula": "La8Ni2Ru", "space_group": "C2/m", "property": "relaxed structure and formation energy", "method": {"name": "r²SCAN", "program": "dft", "known_error": "On alloys and other crystals with few anions or none in our tests, it missed measured formation enthalpies by 0.05 eV per atom and volumes by 1.5% on average. Its competing phases and elements may have used any of our builds. Put on one zero, their energies agreed within 0.13 meV per atom in nine of ten, but about one magnetic run in fifty ended in another state."}, "notes": ["A learned potential took the relaxation's first steps, and DFT finished it. No distortion of lower symmetry was looked for, except any that an order of spins or orbitals brings, so the crystal may be unstable against one.", "The hull is built from a list of measured and predicted phases of these elements, in the same method. Most of those were relaxed by a learned potential and then loosely by DFT, which in a few left the potential's cell as it was.", "In our tests the cohesive energies of 22 transition metals missed by 0.4 eV per atom on average, and a compound carries its elements' errors in proportion.", "The states at the Fermi level are averaged over about 0.1 eV.", "A label such as La1 counts that element's sites, in the structure's order.", "The formation energy is relative to double hcp La, ferromagnetic fcc Ni and hcp Ru.", "Our list of phases has no other structure of this formula, so none was compared."], "caution": "Some of these results are doubtful; see the notes after them.", "structure": {"cell": {"a": 12.977, "b": 7.423, "c": 7.426, "beta": 91.93}, "sites": [["La", "4i", 0.2082, 0, 0.8918], ["La", "4i", 0.2811, 0, 0.4093], ["La", "8j", 0.0333, 0.2585, 0.2606], ["Ni", "4i", 0.0985, 0, 0.5583], ["Ru", "2a", 0, 0, 0]], "relaxed_in": "r²SCAN", "before_relaxation": {"source": "a calculated one from the Alexandria database", "space_group": "C2/m", "cell": {"a": 12.982, "b": 7.366, "c": 7.43, "beta": 91.79}, "sites": [["La", "4i", 0.2082, 0, 0.8912], ["La", "4i", 0.2854, 0, 0.4035], ["La", "8j", 0.0377, 0.2593, 0.2605], ["Ni", "4i", 0.0989, 0, 0.559], ["Ru", "2a", 0, 0, 0]]}}, "values": {"formation_energy_eV_per_atom": -0.142, "energy_above_hull_meV_per_atom": 84, "cohesive_energy_eV_per_atom": 4.42, "band_gap_eV": 0.0, "states_at_fermi_level_per_eV_per_atom": 0.97, "unenhanced_sommerfeld_coefficient_mJ_per_K2_per_mol_of_atoms": 2.29, "density_g_per_cm3": 6.18, "volume_Å3_per_atom": 32.5, "magnetic_order": "ferromagnetic", "kind_of_order_is_decided_in_this_method": true, "net_moment_μB_per_formula_unit": 0.95, "dimensions_of_bonding": 3, "is_polar": false, "nearest_neighbours_Å": {"La–Ni": 2.65, "La–Ru": 2.75}, "neighbours": {"La1": "1 Ni at 2.81 Å, 1 Ru at 2.84 Å (Ni–La–Ru 78°) and 10 La at 3.74 to 4.17 Å", "La2": "1 Ni at 2.65 Å and 10 La at 3.74 to 4.04 Å [2 more Ni at 4.03 Å]", "La3": "1 Ru at 2.75 Å, 2 Ni at 2.93 and 3.03 Å and 10 La at 3.59 to 4.09 Å", "Ni": "6 La at 2.65 to 3.03 Å and 1 Ni at 2.67 Å", "Ru": "6 La (4 at 2.75 and 2 at 2.84 Å) [octahedron, angles 86 to 94°]"}, "shortest_distances_of_other_pairs_Å": {"Ni–Ru": 3.56}, "lowest_mixture_of_other_formulas": [{"formula": "La7Ni3", "space_group": "P6_3mc", "share_of_atoms": 0.455, "formation_energy_eV_per_atom": -0.2, "structure_is_from": "the Materials Project"}, {"formula": "La4Ru", "space_group": "I4_1/amd", "share_of_atoms": 0.455, "formation_energy_eV_per_atom": -0.244, "structure_is_from": "Alexandria"}, {"formula": "LaNi", "space_group": "Cmcm", "share_of_atoms": 0.091, "formation_energy_eV_per_atom": -0.264, "structure_is_from": "the Materials Project"}], "energy_above_that_mixture_meV_per_atom": 84}, "notes_on_the_results": {"notes": ["DFT often gives a metal weak moments that the real one lacks, so this one's may not be real."]}, "run_times": {"relaxation_and_ground_state": ["The learned potential PET-OMat, first guess at the structure, which DFT may not use (11 atoms): 7 s on 4 vCPUs (AMD EPYC).", "r²SCAN single point, 2 runs (11 atoms): 23 s (90 k-points, light settings) and 65 s (36 k-points, spin-polarised) on 4 vCPUs (Intel Xeon).", "r²SCAN single point, 13 runs (11 atoms): from 14 s (288 k-points) to 2.3 min (288 k-points, spin-polarised) on 16 vCPUs (AMD EPYC), summing to 7.1 min.", "r²SCAN relaxation (11 atoms, 120 k-points, spin-polarised, 7 steps): 3.6 min on 16 vCPUs (Intel Xeon).", "r²SCAN single point with band energies (11 atoms, 288 k-points, bands at 191 k-points, spin-polarised): 6.5 min on 16 vCPUs (Intel Xeon).", "Together these used 4.7 vCPU-hours."]}}